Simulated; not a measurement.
{"formula": "BaSrNp2O6", "space_group": "Cmmm", "property": "electric field gradients and quadrupole couplings", "method": {"name": "r²SCAN+U (U = 1 eV on Np)", "program": "dft", "known_error": "In our tests on 74 crystals, none a known magnet or with a U, 83 quadrupole couplings lay typically 10% from the measured ones, but small ones can be far off, and in four salts with nearly degenerate d orbitals Fe's Mössbauer splittings were mostly 1.6 to 3 times too large."}, "notes": ["The gradients are for atoms at rest. Vzz is the tensor's principal value of largest size. A coupling is the size of eQVzz/h, for the isotope's tabulated quadrupole moment Q (Stone, IAEA, INDC(NDS)-0833, 2021). A site's number counts its element's sites in the structure's order.", "Spin–orbit coupling is left out, which can move the gradients at and beside Np. In our tests it moved some heavy elements' by next to nothing, and Bi's in Bi₂Se₃ by over half.", "The gradients are those of the magnetic state, whose order, uneven filling of the orbitals or slight distortion can give a site a gradient or an asymmetry that the structure's symmetry forbids. Where it makes a site's atoms differ, the largest is given. An NQR line leaves out the hyperfine field of that order, which would split it.", "The remaining notes are on the crystal's structure and ground state.", "The ground state's moments on neptunium are the spins alone, without the orbital moments that spin–orbit coupling brings. The real moments on neptunium, and their order, may be quite different, or they may vanish.", "With spin–orbit coupling a gap in r²SCAN+U is usually too narrow, so it needn't be nearer the real one than the gap without.", "r²SCAN+U can choose the wrong magnetic order, or give one to a crystal that really has none."], "caution": "Some of these results are doubtful; see the notes after them.", "values": {"sites": {"Ba": {"Vzz_1e21_V_per_m2": 18.0, "asymmetry": 0.56, "isotope": "137Ba", "quadrupole_coupling_size_MHz": 103, "highest_NQR_line_MHz": 54.1}, "Sr": {"Vzz_1e21_V_per_m2": 9.15, "asymmetry": 0.81, "isotope": "87Sr", "quadrupole_coupling_size_MHz": 67.5, "highest_NQR_line_MHz": 10.6}, "Np": {"Vzz_1e21_V_per_m2": null}, "O1": {"Vzz_1e21_V_per_m2": -1.7, "asymmetry": 0.73, "Vzz_axis": "along c (towards a neighbouring Np)", "isotope": "17O", "quadrupole_coupling_size_MHz": 1.05, "highest_NQR_line_MHz": 0.29}, "O2": {"Vzz_1e21_V_per_m2": 1.23, "asymmetry": 0.15, "Vzz_axis": "along c", "isotope": "17O", "quadrupole_coupling_size_MHz": 0.762, "highest_NQR_line_MHz": 0.227}, "O3": {"Vzz_1e21_V_per_m2": 0.54, "asymmetry": 0.78, "Vzz_axis": "along c", "isotope": "17O", "quadrupole_coupling_size_MHz": 0.332, "highest_NQR_line_MHz": 0.091}}}, "structure": {"cell": {"a": 8.627, "b": 8.691, "c": 4.46}, "sites": [["Ba", "2a", 0, 0, 0], ["Sr", "2b", 0.5, 0, 0], ["Np", "4f", 0.25, 0.25, 0.5], ["O", "4e", 0.25, 0.25, 0], ["O", "4h", 0.3199, 0, 0.5], ["O", "4j", 0, 0.1853, 0.5]], "relaxed_in": "r²SCAN+U (U = 1 eV on Np)", "starting_structure": "a calculated one, made by putting other elements into a structure from the Materials Project or the Crystallography Open Database and relaxing it with the learned potential PET-OMat"}, "ground_state": {"method": "r²SCAN+U", "program": "dft", "energy_above_hull_meV_per_atom": 52, "magnetic_order": "antiferromagnetic"}, "notes_on_the_results": {"notes": ["In 10²¹ V/m², Vzz comes out as +5.73 (asymmetry 0.76) at Np. That isn't given as a value, since the f shell may be partly filled, and this calculation can't be relied on for which of its orbitals are filled.", "By Löwdin's projections, O1's p orbital along the axis of Vzz holds 1.60 electrons, and the two across it 1.65 each on average; O2's p orbital along the axis of Vzz holds 1.65 electrons, and the two across it 1.63 each on average; O3's p orbital along the axis of Vzz holds 1.64 electrons, and the two across it 1.62 each on average. These counts move charge from anions to cations, so they compare only between sites with like neighbours, and to about 0.03 electron. In our tests an imbalance of under 0.2 electron followed the gradient poorly.", "Where the asymmetry is near 1, Vzz's sign and axis say little.", "The remaining notes are on the crystal's structure and ground state.", "The electrons with a U may settle in several states, and this is the lowest that a search found in this cell."]}, "run_times": {"this_property": ["r²SCAN+U single point with electric field gradients (20 atoms, 108 k-points, spin-polarised): 44 s on 16 vCPUs (Intel Xeon).", "r²SCAN+U single point (20 atoms, 108 k-points, spin-polarised): 2.2 min on 16 vCPUs (Intel Xeon).", "Together these used 47 vCPU-minutes."]}}